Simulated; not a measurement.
{"formula": "Cs2NaAmI6", "space_group": "Fm-3m", "property": "magnetic ordering temperature, exchange couplings and magnons", "method": {"name": "r²SCAN+rVV10 fit to collinear orders' energies, with a classical Monte Carlo", "program": "The DFT code and UppASD 6.0.2", "known_error": "Our tests had too few crystals with such spins to give its error."}, "notes": ["These values belong to the calculated collinear order, which may well not be the real one, and another order would have others.", "The couplings are from the energies of collinear orders, with the relaxed crystal held. 8 runs were made, in cells of up to 40 atoms. The k-meshes have 12 to 36 points. The order's distortion, which is averaged out of the structure, is left out of these runs too. It lowers the calculated order, so the model can understate that order's stability and its ordering temperature.", "The Curie–Weiss temperature is much rougher than an ordering temperature, and can have the wrong sign where couplings compete.", "With the same couplings, quantum spins S would have mean-field and Curie–Weiss temperatures (S + 1)/S times as large as these classical ones.", "The remaining notes are on the crystal's structure and ground state.", "Nearly all the compounds of Am from which the hull is built are copies of like elements' compounds, so a missing competing phase is likelier than usual.", "A partly filled 5f shell has several states in r²SCAN, and a calculation can end in one that is up to 0.1 eV per atom above the lowest, with another gap and another ranking of the magnetic orders. In our tests against measurement, r²SCAN bound trivalent americium too weakly, by about 0.8 eV for each Am atom, and tetravalent by 0.4. So it can make americium divalent where it really isn't.", "The ground state's moments on americium are the spins alone, without the orbital moments that spin–orbit coupling brings. In trivalent americium, the usual kind, the orbital moment cancels the spin, so americium may really have no moment.", "r²SCAN puts the filled 5f levels of americium too high and the empty ones too low, so the real gap may be much wider than r²SCAN's, as it was by 1.5 to 2 eV in our tests of three dioxides.", "r²SCAN+rVV10 can choose the wrong magnetic order, or give one to a crystal that really has none."], "caution": "Some of these results are doubtful; see the notes after them.", "structure": {"cell": {"a": 12.218}, "sites": [["Cs", "8c", 0.25, 0.25, 0.25], ["Na", "4a", 0, 0, 0], ["Am", "4b", 0.5, 0.5, 0.5], ["I", "24e", 0.2501, 0, 0]], "relaxed_in": "r²SCAN+rVV10", "starting_structure": "a guess, made by putting other elements into another crystal's structure, with its cell estimated from like compounds, by learned potentials and a fit to DFT's volumes"}, "values": {"curie_temperature_K": null}, "ground_state": {"method": "r²SCAN+rVV10", "program": "dft", "energy_above_hull_meV_per_atom": 21, "magnetic_order": "ferromagnetic", "kind_of_order_is_decided_in_this_method": false}, "notes_on_the_results": {"notes": ["The fit is too poor for any of the figures below to be given as a value. Such a misfit comes from couplings of more than two spins, from orbitals that are filled differently in different orders, or from longer couplings than could be fitted.", "They are fitted to E = −Σ J e·e over pairs of unit vectors, so a positive J favours parallel spins. There is 1 coupling, out to 8.6 Å, which takes in those of longer bonds. The fit misses the energies by 27 meV per spin, where those energies span 83 meV per spin. The spins are Am 6.0 μB, by the orders' net moments. Spin–orbit coupling is left out, and the functional describes the f moments of Am badly, so what follows may be far from the truth.", "The chief couplings in meV, each with the first atom's number of such neighbours: Am–Am +6.21 (12 at 8.64 Å).", "All of one atom's couplings add up to: Am +74.5 meV.", "In the model this order is stable against every small turn, so no spiral, canting or other order lies lower.", "In a classical Monte Carlo (UppASD) it orders at 230 K, against 288 K in mean field. The order's stiffness depends on distant couplings, which stand in for all longer ones, so the Monte Carlo's figure is rough. The Curie–Weiss temperature is +288 K for these classical spins.", "Magnons, by UppASD's linear spin-wave theory without anisotropy: their band is 33 meV wide, and the stiffness D of ħω = Dq² is 309 meV Å². That is an exchange stiffness A of 1.6 pJ/m. But the long waves depend too much on distant couplings for that to be given as a value.", "The remaining notes are on the crystal's structure and ground state.", "The magnetic order is undecided, since the lowest states are too close to rank with confidence. The spins lie 8.6 Å or more apart and hardly couple, so they would be paramagnetic at all but the lowest temperatures.", "A distortion to a lower symmetry strains the crystal by up to 1.6% and shifts atoms by up to 0.02 Å, which is averaged out in the structure that is given."]}, "run_times": {"this_property": ["r²SCAN+rVV10 single point, 8 runs (spin-polarised): from 51 s (20 atoms, 36 k-points) to 8.1 min (40 atoms, 12 k-points) on 16 vCPUs (Intel Xeon), summing to 22 min.", "UppASD, classical Heisenberg Monte Carlo temperature scan with the model's ground state and spin waves (1 spin and 6 couplings per cell, supercells of some thousands of spins): 26 s on 16 vCPUs (AMD EPYC).", "Together these used 5.9 vCPU-hours."]}}